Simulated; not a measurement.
{"formula": "Cu4Au", "space_group": "Immm", "property": "Bader charges", "method": {"name": "r²SCAN, with Bader's analysis of the density", "program": "our DFT code", "known_error": "In our tests on over 100 crystals, our DFT code's and VASP's mean charges of an element differed by 0.01 e in the median, and by about 0.3 e at most, in perchlorates, where our DFT code's match a calculation with all the electrons."}, "notes": ["Sites are numbered by element in the order of the structure's list, and are given only where an element's atoms differ by 0.05 e or more.", "A Bader charge is not an oxidation state: in a salt it's usually smaller, and in an alloy it also counts how the atoms share the space.", "Our own script averages the atoms' charges, and gives any maximum of the density on a bond between two like atoms of a non-metal or metalloid to those atoms.", "Electrons between the atoms, as in an electride, count as an atom's unless the density has a maximum there.", "The values leave out spin–orbit coupling.", "The remaining notes are on the crystal's structure and ground state.", "Another structure of this formula, one from Alexandria in space group I4/m, lies 15 meV per atom below the crystal."], "values": {"mean_charges_e": {"Cu": 0.11, "Au": -0.43}, "charges_of_unlike_sites_e": {"Cu1": 0.05, "Cu2": 0.17}, "mean_basin_volumes_Å3": {"Cu": 11.5, "Au": 17.8}}, "structure": {"cell": {"a": 2.684, "b": 3.514, "c": 13.515}, "sites": [["Cu", "4i", 0, 0, 0.2032], ["Cu", "4i", 0, 0, 0.3879], ["Au", "2a", 0, 0, 0]], "relaxed_in": "r²SCAN", "starting_structure": "a calculated one from the Alexandria database"}, "ground_state": {"method": "r²SCAN", "program": "our DFT code", "energy_above_hull_meV_per_atom": 26, "magnetic_order": "none"}, "run_times": {"this_property": ["Our DFT code, r²SCAN single point with Bader charges (5 atoms, 1,620 k-points): 22 s on 4 vCPUs (AMD EPYC)."]}}